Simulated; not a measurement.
{"formula": "Ba3MgSb2O9", "space_group": "P6_3/mmc", "property": "point defect", "of": {"defect": "Li on Mg's site"}, "method": {"name": "DD-RSH-CAM supercell at one k-point, with the atoms held where r²SCAN left them after a search in PBEsol, and corrected for its size", "program": "VASP 6.6.1, with our DFT code for the band gap and the permittivities, and pydefect 0.10.1 for the correction", "known_error": "Four deep acceptors' levels were 0.4 to 1.2 eV deeper than measured."}, "notes": ["Charges from +1 to −1 were calculated, in a supercell of 90 atoms whose images lie 10.1 Å apart. There, at one mean-value k-point, away from Γ, VASP relaxed nine defect structures with PBEsol, and then, with r²SCAN, the best at each charge that the defect held. A relaxation stops, often at its first step in the second functional, once it is predicted to gain under 4 meV more in the first or 8 meV in the second, and that gain is counted. One that runs out of steps may have up to 50 meV left. The size correction (after Kumagai and Oba) uses a static permittivity of 16 to 20 by axis.", "VASP then ran DD-RSH-CAM on four of the defect's structures and on the perfect cell, with the atoms held. Those are the states that were stable in r²SCAN or might become so, and the hybrid hasn't tested any other charge. The valence-band top is the perfect cell's highest level, moved by r²SCAN's step from its k-point to the true top, and the gap of 6.5 eV is DD-RSH-CAM's by our DFT code. These values leave out spin–orbit coupling, which hardly changes the ground state's gap. DD-RSH-CAM's share of exact exchange falls from 100% at short range to 27% at long range, which is the inverse of the crystal's electronic permittivity, and is half way between at 0.3 Å.", "This Li has no valence electron left to give once the defect's charge is −1, so at +1 the further holes are on the host's atoms. Only the nearest neighbours are listed, so longer bonds may be left out.", "The remaining notes are on the crystal's structure and ground state.", "The gap in r²SCAN is typically 20 to 30% too narrow, by our tests."], "caution": "Some of these results are doubtful; see the notes after them.", "values": {"host_band_gap_eV": 6.45, "stable_charges": [1, 0, -1], "further_charges_may_be_stable": true, "transition_levels": [{"charges": "+1/0", "above_valence_band_eV": 1.16, "below_conduction_band_eV": 5.29}, {"charges": "0/-1", "above_valence_band_eV": 1.67, "below_conduction_band_eV": 4.78}]}, "structure": {"cell": {"a": 5.859, "c": 14.459}, "sites": [["Ba", "2b", 0, 0, 0.25], ["Ba", "4f", "1/3", "2/3", 0.0891], ["Mg", "2a", 0, 0, 0], ["Sb", "4f", "1/3", "2/3", 0.6512], ["O", "6h", 0.5185, 0.037, 0.25], ["O", "12k", 0.1692, 0.3384, 0.5837]], "relaxed_in": "r²SCAN", "starting_structure": "a measured one from the Crystallography Open Database"}, "ground_state": {"method": "r²SCAN", "program": "our DFT code", "energy_above_hull_meV_per_atom": 0, "magnetic_order": "none"}, "notes_on_the_results": {"notes": ["As the Fermi level rises through the gap, the defect's charge goes from +1 to 0, then −1. (+1/0) lies 1.16 eV above the valence-band top and 5.29 eV below the conduction-band bottom. (0/−1) lies 1.67 eV above the valence-band top and 4.78 eV below the conduction-band bottom.", "Counting from the valence-band top, the study from r²SCAN's energies, in HSE06's gap of 4.8 eV, has (0/−1) at 0.78 eV. That puts (0/−1) 4.03 eV below HSE06's conduction-band bottom. That study's energy at a charge of 0 isn't plain r²SCAN's, whose self-interaction tends to spread a carrier. The trapped hole's energy is taken from its orbital, as calculated in the same structure without that carrier.", "At a charge of −1, it has 6 O at 2.11 to 2.18 Å, where Mg had 6 O at 2.10 Å. At a charge of 0, with one unpaired electron and 73% of the atoms' spin on one O, it has 6 O at 2.04 to 2.28 Å, where Mg had 6 O at 2.10 Å. At a charge of +1, it has 6 O at 1.98 to 2.21 Å, where Mg had 6 O at 2.10 Å, and one O atom has moved 1.5 Å off its site, and two O have formed a bond of 1.50 Å.", "At a charge of +1, DD-RSH-CAM leaves a force of 2.5 eV/Å, net of any in the perfect cell, on an atom, so that state might gain up to some tenths of an eV by relaxing. With self-interaction taken out, the study in r²SCAN traps a hole 0.78 eV from the valence-band top, at a charge of 0. Methods can differ by half an eV or more on such a carrier, even on one structure.", "No starting structure put a second hole into the first one's distortion, so a state with two may lie lower than any here, which would deepen its level or add one.", "In the study in r²SCAN, the last hole at a charge of +1 is bound hardly more deeply, if at all, than one that traps itself in the perfect crystal, which gains 0.45 eV with its self-interaction avoided. So it may belong or pass to the host, and that charge may not be stable. In our tests on nine oxides of Zn, Cd or main-group metals, DD-RSH-CAM's gap was always wider than the measured one, by 0.7 eV on average. So this gap may be too wide, and levels may lie nearer one edge or both than is given."]}, "run_times": {"this_property": ["Our DFT code, r²SCAN DFPT permittivity and Born charges with their ground state (30 atoms, 32 k-points, further k-points of its own for the field's response): 28 s on 16 vCPUs (AMD EPYC).", "Our DFT code, RPA@r²SCAN dielectric matrix at one q-point with its ground state (30 atoms, 4 k-points, 1,793 empty bands, 150 eV screening cutoff): 85 s on 16 vCPUs (AMD EPYC).", "Our DFT code, DD-RSH-CAM single point (30 atoms, 32 k-points): 2.3 min on 16 vCPUs (AMD EPYC).", "Our DFT code, DD-RSH-CAM's screened stand-in single point with band energies (30 atoms, 32 k-points, bands at 1 k-point): 2.7 min on 16 vCPUs (AMD EPYC).", "Our DFT code, HSE06 single point with band energies (30 atoms, 32 k-points, bands at 1 k-point): 1.9 min on 16 vCPUs (AMD EPYC).", "Our DFT code, r²SCAN single point with band energies (30 atoms, 50 k-points, bands at 4 k-points): 24 s on 4 vCPUs (AMD EPYC).", "Our DFT code, r²SCAN DFPT Γ-point phonons, permittivity and Born charges with their ground state (30 atoms, 32 k-points, further k-points of its own for the field's response): 2.5 min on 16 vCPUs (Intel Xeon).", "pydefect, finite-size charge corrections, 16 runs: 2 to 5 s each on 4 vCPUs, summing to 42 s.", "Its runs, timed or not, include those on the perfect crystal, and the semilocal search for the defect's structures."]}}